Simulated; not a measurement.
{"formula": "LaIn2PuTe4", "space_group": "P2/m", "property": "effective masses", "method": {"name": "r²SCAN+rVV10 without spin–orbit coupling or phonons, as the bare bands' conductivity masses, averaged over each edge's carriers at 300 K", "program": "The DFT code and BoltzTraP2 26.3.1", "known_error": "Our tests don't cover masses that fail their checks, or that are from a gap under 0.1 eV."}, "notes": ["Carrier masses, by BoltzTraP2 on the DFT code's bands in r²SCAN+rVV10 without spin–orbit coupling, whose gap is 0.07 eV. They are averaged over the carriers in all of a band edge's valleys at 300 K, with one relaxation time. The figures in these notes are only a guide, and aren't given as values.", "Values are capped at 50 mₑ. A heavier mass is only rough, and the interpolation's noise can make it far too light.", "In reality an actinide's 5f bands are much changed by spin–orbit coupling and by correlation, which are left out, so the figures for any edge that is made of them are only a rough guide.", "The remaining notes are on the crystal's structure and ground state.", "A partly filled 5f shell has several states in r²SCAN, and a calculation can end in one that is up to 0.1 eV per atom above the lowest, with another gap and another ranking of the magnetic orders. In our tests, r²SCAN's volumes for metals with moments on plutonium ran from 6% too small to 10% too large.", "The ground state's moments on plutonium are the spins alone, without the orbital moments that spin–orbit coupling brings. The real moments on plutonium, and their order, may be quite different, and in many such metals they vanish.", "The ground state's two gaps alone don't show whether spin–orbit coupling has inverted the bands.", "r²SCAN+rVV10 can choose the wrong magnetic order, or give one to a crystal that really has none."], "caution": "Some of these results are doubtful; see the notes after them.", "structure": {"cell": {"a": 7.866, "b": 4.521, "c": 8.405, "beta": 108.11}, "sites": [["La", "1a", 0, 0, 0], ["In", "1f", 0, 0.5, 0.5], ["In", "1g", 0.5, 0, 0.5], ["Pu", "1e", 0.5, 0.5, 0], ["Te", "2m", 0.2631, 0, 0.7733], ["Te", "2n", 0.249, 0.5, 0.2301]], "relaxed_in": "r²SCAN+rVV10", "starting_structure": "a calculated one from the Alexandria database"}, "values": {"electron_mass_mₑ": null, "hole_mass_mₑ": null}, "ground_state": {"method": "r²SCAN+rVV10", "program": "dft", "energy_above_hull_meV_per_atom": 91, "magnetic_order": "antiferromagnetic"}, "notes_on_the_results": {"notes": ["Electrons: 4.31 mₑ along a, 6.03 along b and 110 normal to the ab plane, with a harmonic mean of 7.37. Their density-of-states mass, with all bands and valleys, is 5.76 mₑ. At the edge's own wavevector, the next band of its spin lies 0.05 eV higher. Among the states within 0.1 eV of the edge, that vertical distance falls to zero.", "Holes: 0.38 mₑ at 8° from c, 0.56 along b and 0.57 at 8° from the normal to the bc plane, with a harmonic mean of 0.49. Their density-of-states mass, with all bands and valleys, is 0.49 mₑ. At the edge's own wavevector, the next band of its spin lies 0.45 eV lower. Among the states within 0.1 eV of the edge, that vertical distance falls to about 0.35 eV.", "The magnetic cell is twice as large as the crystal's primitive cell. That folds the bands, so the next band can be the same one, brought from another wavevector.", "With a gap under 0.1 eV the masses are unsure, since a slight error in the levels could close it, or change a light mass greatly.", "The remaining notes are on the crystal's structure and ground state.", "In r²SCAN+rVV10, a gap as narrow as this crystal's is often half the real one, or less."]}, "run_times": {"this_property": ["r²SCAN+rVV10 single point with band energies, 6 runs (16 atoms, 160 k-points, spin-polarised): from 2.9 min (bands at 68 k-points) to 14 min (bands at 237 k-points) on 16 vCPUs, summing to 41 min.", "BoltzTraP2, band interpolation and Boltzmann transport (16 atoms, 8 bands, 552 irreducible k-points): 14 s on 4 vCPUs (Intel Xeon).", "Together these used 11 vCPU-hours."]}}